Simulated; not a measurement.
{"formula": "CaP2", "space_group": "P2_1/c", "property": "Seebeck coefficient against doping and temperature", "of": {"carriers": "holes"}, "method": {"name": "Boltzmann equation at a constant relaxation time, on HSE06's bands with spin–orbit coupling, as our own script fitted them to its levels and r²SCAN's", "program": "The DFT code and BoltzTraP2 26.3.1", "known_error": "In our only tests with gaps over 1 eV in r²SCAN, on three oxides and TiCoSb, whose gaps reach 2.2 eV, it fell short of all 14 measured coefficients, typically by a third. Our checks add no k-points between the lines that a note describes, so a value can occasionally be off by several times what they show, above all where many bands cross near an edge, as in a supercell."}, "notes": ["Each mass is that of one parabolic band with as many holes and the same conductivity or Seebeck coefficient.", "The values without an axis are for grains of all orientations side by side. In so low a symmetry the axes are the conductivity's principal ones, which are found anew at each doping and temperature.", "While one sign of carrier conducts, the coefficient depends on how the relaxation time changes with energy, and not on its length. The second set of values has scattering in proportion to the density of states, which in doped crystals missed measurements by more, nearly always falling short, and sometimes had the wrong sign.", "The highest power factor is sought among the dopings of 10¹⁷ to 10²¹ per cm³ that give the coefficient the carriers' own sign, and leave the Fermi level within 0.5 eV of the gap.", "Doping only moves the Fermi level in the static crystal's bands, which is crude at 10²¹ per cm³. Phonon drag and polarons are left out, and whether the crystal can be so doped or so heated isn't calculated."], "caution": "The crystal's structure or ground state is in some doubt; see the notes after the results.", "values": {"net_doping_per_cm3": [1e+18, 1e+19, 1e+20, 1e+21], "seebeck_coefficient_microvolt_per_K": {"300 K": [468, 272, 104, 33], "600 K": [561, 364, 180, 68], "900 K": [626, 429, 240, 102]}, "seebeck_coefficient_with_scattering_by_density_of_states_microvolt_per_K": {"300 K": [424, 229, 62, -16], "600 K": [502, 304, 118, -12], "900 K": [554, 356, 164, 8]}, "seebeck_coefficient_by_axis_microvolt_per_K": {"best conducting": {"300 K": [466, 270, 104, 27], "600 K": [558, 362, 177, 56], "900 K": [620, 423, 233, 89]}, "second": {"300 K": [468, 272, 100, 31], "600 K": [555, 358, 173, 69], "900 K": [620, 423, 234, 106]}, "third": {"300 K": [479, 283, 115, 53], "600 K": [585, 388, 206, 98], "900 K": [662, 466, 277, 132]}}, "conductivity_over_relaxation_time_1e18_per_ohm_m_s": {"300 K": [0.04, 0.4, 3.6, 21], "600 K": [0.035, 0.34, 3.2, 19], "900 K": [0.028, 0.28, 2.6, 17]}, "conductivity_over_relaxation_time_by_axis_1e18_per_ohm_m_s": {"best conducting": {"300 K": [0.07, 0.7, 6.3, 34], "600 K": [0.06, 0.59, 5.5, 31], "900 K": [0.048, 0.47, 4.4, 27]}, "second": {"300 K": [0.037, 0.37, 3.4, 16], "600 K": [0.031, 0.31, 2.8, 16], "900 K": [0.025, 0.25, 2.3, 14]}, "third": {"300 K": [0.013, 0.13, 1.2, 11], "600 K": [0.012, 0.12, 1.2, 11], "900 K": [0.012, 0.12, 1.1, 9.8]}}, "undoped_seebeck_coefficient_microvolt_per_K": {"900 K": 14}, "undoped_seebeck_coefficient_with_scattering_by_density_of_states_microvolt_per_K": {"900 K": 445}, "undoped_seebeck_coefficient_by_axis_microvolt_per_K": {"best conducting": {"900 K": 118}, "second": {"900 K": null}, "third": {"900 K": -384}}, "undoped_conductivity_over_relaxation_time_1e18_per_ohm_m_s": {"900 K": 0.00058}, "undoped_conductivity_over_relaxation_time_by_axis_1e18_per_ohm_m_s": {"best conducting": {"900 K": 0.0009}, "second": {"900 K": 0.00046}, "third": {"900 K": 0.00039}}, "undoped_carriers_of_each_sign_per_cm3": {"900 K": 1.1e+16}, "fermi_level_below_the_valence_band_top_eV": {"300 K": [-0.08, -0.01, 0.08, 0.31], "600 K": [-0.21, -0.09, 0.05, 0.29], "900 K": [-0.38, -0.2, -0.01, 0.25]}, "conductivity_mass_in_electron_masses": {"300 K": [0.7, 0.71, 0.78, 1.4], "600 K": [0.82, 0.82, 0.89, 1.5], "900 K": [1.0, 1.0, 1.1, 1.7]}, "seebeck_mass_in_electron_masses": {"300 K": [0.82, 0.82, 0.81, 1.1], "600 K": [0.84, 0.84, 0.86, 1.2], "900 K": [0.93, 0.94, 0.96, 1.2]}, "highest_power_factor_over_relaxation_time_1e10_W_per_m_K2_s": {"300 K": 4.2, "600 K": 11, "900 K": 19}, "doping_at_that_power_factor_per_cm3": {"300 K": 5e+19, "600 K": 2e+20, "900 K": 4e+20}, "seebeck_coefficient_at_that_power_factor_microvolt_per_K": {"300 K": 145, "600 K": 144, "900 K": 140}, "gap_of_these_bands_eV": 1.52}, "structure": {"cell": {"a": 5.895, "b": 11.537, "c": 7.35, "beta": 127.43}, "sites": [["Ca", "2a", 0, 0, 0], ["Ca", "4e", 0.3135, 0.1687, 0.6988], ["P", "4e", 0.1413, 0.6832, 0.3182], ["P", "4e", 0.2575, 0.6336, 0.9072], ["P", "4e", 0.4306, 0.5973, 0.2666]], "relaxed_in": "r²SCAN", "starting_structure": "a guess, made by putting other elements into another crystal's structure, and relaxing or resizing it with learned potentials"}, "ground_state": {"method": "r²SCAN", "program": "dft", "energy_above_hull_meV_per_atom": 45, "magnetic_order": "none"}, "notes_on_the_results": {"notes": ["The bands are r²SCAN's, corrected by a fit to HSE06's own levels at 37 k-points. Near the edges the fit misses a point that is left out of it by about 4 meV, on average.", "The bands have a gap of 1.52 eV, against a gap of 1.09 eV in r²SCAN with spin–orbit coupling.", "Within 0.3 eV of their top, the valence bands have maxima at the zone-boundary point k = (0.5, 0, 0) (one valley). Here k is in the reciprocal axes of the conventional cell. Valleys with a barrier of under 15 meV between them count as one. Where two bands cross, the interpolation can make the crossing look like a valley.", "The sums count the calculated bands' states within 1.2 eV of the band edges, with BoltzTraP2's limit on the Fermi function's argument (fd._FD_XMAX) set to 60. For the second set, our script finds the mean squared velocity at each energy in bins of 0.005 meV, on up to eight randomly shifted k-meshes.", "BoltzTraP2 interpolated the bands from 1,305 k-points that symmetry leaves distinct, and misses further points near the edges by about 2 meV. The crystal's lattice planes lie up to 11.5 Å apart, so each k-point near a band edge was put on a line of 16 across the zone, at right angles to those planes. As a check, the sums were repeated with lines of half as many, and with a Fourier series that is smoother from one line to the next, each time with other random shifts. That changes the given tables of Seebeck coefficients and conductivities by 4% or less, with a coefficient's size taken as at least 86 μV/K and at most 500. Any that it changes by over 5%, or doesn't give, is null, as is an axis's coefficient wherever its conductivity is. So is any mass or power factor that rests on one, or itself changes by over 10%, or whose best doping isn't settled.", "The undoped values hang on the gap, and the coefficient above all on the assumption that electrons and holes have the same relaxation time. At 900 K they hold only for a perfect crystal, since a real one's defects can outnumber so few carriers. At 300 and 600 K so few carriers cross the gap that they aren't given.", "The remaining notes are on the crystal's structure and ground state.", "Learned potentials relaxed some other structures of this formula and put them higher, and DFT didn't calculate them, so one may still be lower.", "At its size, the gap in r²SCAN is typically 20 to 40% too narrow, by our tests, and can be under half the real one."]}, "run_times": {"this_property": ["r²SCAN+SOC single point with band energies, 7 runs (18 atoms, 24 k-points): from 19 s (bands at 7 k-points) to 2.4 min (bands at 87 k-points) on 16 vCPUs, summing to 6.1 min.", "Gaussian-process model of a hybrid's correction to the bands, 3 runs: 1 to 2 s each on 4 vCPUs (AMD EPYC), summing to 5 s.", "HSE06+SOC single point with band energies, 2 runs (18 atoms, 12 k-points, light settings): 3.1 min (bands at 12 k-points) and 3.7 min (bands at 18 k-points) on 16 vCPUs (Intel Xeon).", "r²SCAN+SOC single point with band energies, 9 runs (18 atoms, 24 k-points): from 62 s (bands at 110 k-points) to 4.2 min (bands at 111 k-points) on 16 vCPUs (Intel Xeon), summing to 22 min.", "BoltzTraP2, band interpolation and Boltzmann transport, 3 runs (18 atoms, 14 bands): from 15 s (687 irreducible k-points) to 26 s (1,305 irreducible k-points) on 4 vCPUs (AMD EPYC), summing to 60 s.", "BoltzTraP2, band interpolation and search for valleys (18 atoms, 14 bands, 315 irreducible k-points): 4 s on 4 vCPUs (AMD EPYC).", "Together these used 9.5 vCPU-hours."]}}